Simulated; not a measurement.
{"reaction": "Ti(MeCp)(OH)3 → Ti(MeCp)(OH)2 + OH", "what": "Loss of OH from trihydroxo(methylcyclopentadienyl)titanium as a radical, in the gas", "ligands": {"MeCp": "methylcyclopentadienyl", "OH": "hydroxo"}, "about": "Each species is calculated as one uncharged molecule in vacuum, in its lowest form found, whatever its form in a real solid, liquid or vapour. Molecules are chosen to fill series, and some have never been made.", "series": ["Loss of OH from M(MeCp)(OH)3 as a radical, in the gas", "Loss of X from Ti(MeCp)X3 as a radical, in the gas", "Loss of OH from Ti(OH)3Z as a radical, in the gas"], "method": {"program": "The DFT code, in Gaussian basis sets, with all electrons and scalar relativity (X2C).", "structures": "Shapes, conformers and spins were searched with the learned potential OrbMol-v2. The lowest few of each spin were then relaxed in PBE0-D3(BJ), which also gave the harmonic vibrations. That used x2c-TZVPPall on C and H, and the energies' basis on other atoms.", "energies": "Single points on those structures, each with a search for lower electronic states, in x2c-TZVPPall (quadruple zeta from K on) with added diffuse functions, and with no counterpoise correction. Open shells are unrestricted, and so is a singlet where that lowers it. Each species has the spin that is lowest in ωB97M-V, which is the main method. ωB97M(2) is a double hybrid. Its second-order term can fail badly for a partly filled d shell, above all in the first row.", "CCSD(T)": "On restricted Hartree–Fock orbitals, in x2c-TZVPPall, plus MP2's change on going to x2c-QZVPPall with added diffuse functions. Hf to Hg instead have cc-pwCVTZ-PP and cc-pwCVQZ-PP, with core potentials. The valence is correlated, with any shells just under it, and the rest is frozen. It isn't extrapolated to a complete basis.", "thermal_terms": "An ideal gas at 1 bar, of rigid rotors with PBE0-D3(BJ)'s unscaled harmonic vibrations. The entropy of modes under about 100 cm⁻¹ is damped by Grimme's formula. Only one conformer counts, so entropies and free energies of floppy molecules are rough. All the methods share these terms, and the spin–orbit shift.", "charges_and_bond_orders": "Intrinsic charges and spin populations come from the DFT code's own form of intrinsic atomic orbitals, and bond orders are Wiberg–Mayer indices in similar orbitals.", "spin_orbit_coupling": "Only degenerate radicals' first-order lowering is counted, from their PBE0 orbitals, or for a free atom from the DFT code's built-in PBE atom."}, "check_against_measurements": "This reaction counts as unchecked, as the check had too few cases like it. On 30 measured transition metals' bond enthalpies (nearly all to F, Cl or methyl, and none of them to Zr or Hf), ωB97M-V is off by a mean of 18 kJ/mol (4.8%), and passes the marks that were set beforehand.", "check_of_the_search": "Of 139 random reactions that were searched again, with 2.5 times the effort and other random starts, 0 of 263 species and 2 of 32 saddles came out over 4 kJ/mol lower. The largest fall in a barrier was 41 kJ/mol (13%). The reaction enthalpies moved by a mean of 0.1 kJ/mol (0.04%). That leaves out 1 whose repeat hadn't ended.", "products_less_reactants": {"enthalpy_at_298_K_kJ_per_mol": {"ωB97M-V": 379.3, "PBE0-D3(BJ)": 381.0, "r²SCAN-D4": 411.5, "ωB97M(2)": 401.1, "CCSD(T)": 402.5}, "agreement": "The 5 values agree on its sign. They span 32 kJ/mol, or 8% of ωB97M-V's.", "its_parts_kJ_per_mol": {"ωB97M-V electronic energy": 389.5, "spin–orbit shift": -0.8, "PBE0-D3(BJ) zero-point energy": -13.7, "heating to 298 K": 4.4}, "PBE0-D3(BJ)_entropy_at_298_K_J_per_mol_K": 161, "ωB97M-V_Gibbs_energy_at_1_bar_kJ_per_mol": {"298 K": 331, "500 K": 299, "700 K": 266}, "D3(BJ)_dispersion's_part_of_PBE0's_value_kJ_per_mol": 7.2}, "the_broken_bond_in_PBE0-D3(BJ)": {"ligand": "OH", "distances_Å": {"Ti–O": 1.843}, "bond_order": 0.91, "relaxed_force_constant_N_per_m": 315, "ligand's_intrinsic_charge_e": -0.42, "ligand's_Bader_charge_e": -0.61, "electronic_energy_to_part_the_unrelaxed_fragments_kJ_per_mol": 444, "their_relaxation_afterwards_kJ_per_mol": {"the rest": -52, "the ligand": 0}}, "ceilings_on_the_rate": {"method": "A rough ceiling, as no path was searched: the equilibrium constant, times the rate at which the two products would rejoin if every collision of hard spheres 5 Å across did so, and at most kT/h. A barrier to rejoining, a change of spin or the need to line up makes the real rate lower, perhaps by powers of ten. It's the forward rate alone, in the high-pressure limit, so a small molecule at a reactor's pressure can be far slower, and a surface far faster. The rates aren't checked against measurements, and an error of 10 kJ/mol changes one 8-fold at 300 °C. The methods share their entropies, whose error can be tenfold too, and isn't in the spread.", "200 °C": {"log10_of_the_rate_per_s": {"ωB97M-V": -23.5, "PBE0-D3(BJ)": -23.6, "r²SCAN-D4": -27.0, "ωB97M(2)": -25.9, "CCSD(T)": -26.0}, "spread_across_methods_in_powers_of_ten": 3.6, "in_ωB97M-V": {"set_by": "the products' parting", "ΔH_kJ_per_mol": 379, "log10_of_the_prefactor_of_exp(−ΔH/RT)_per_s": 18.4}}, "300 °C": {"log10_of_the_rate_per_s": {"ωB97M-V": -16.2, "PBE0-D3(BJ)": -16.3, "r²SCAN-D4": -19.1, "ωB97M(2)": -18.2, "CCSD(T)": -18.3}, "spread_across_methods_in_powers_of_ten": 2.9, "in_ωB97M-V": {"set_by": "the products' parting", "ΔH_kJ_per_mol": 378, "log10_of_the_prefactor_of_exp(−ΔH/RT)_per_s": 18.3}}, "400 °C": {"log10_of_the_rate_per_s": {"ωB97M-V": -11.1, "PBE0-D3(BJ)": -11.2, "r²SCAN-D4": -13.6, "ωB97M(2)": -12.8, "CCSD(T)": -12.9}, "spread_across_methods_in_powers_of_ten": 2.5, "in_ωB97M-V": {"set_by": "the products' parting", "ΔH_kJ_per_mol": 377, "log10_of_the_prefactor_of_exp(−ΔH/RT)_per_s": 18.2}}}, "species": [{"species": "Ti(MeCp)(OH)3", "name": "trihydroxo(methylcyclopentadienyl)titanium", "formula": "C6H10O3Ti", "spin": "singlet", "starts_relaxed": {"by the learned potential": 32, "by DFT, until clearly higher": 3}, "in_PBE0-D3(BJ)": {"bonds_to_the_centre": [{"ligand": "MeCp", "count": 1, "binds": "by 5 of its 5 possible donor atoms", "distances_Å": {"Ti–C": [2.365, 2.366, 2.377, 2.378, 2.414]}, "sum_of_those_bonds'_orders": 1.14, "ligand's_intrinsic_charge_e": -0.3}, {"ligand": "OH", "count": 2, "distances_Å": {"Ti–O": 1.813}, "bond_order": 0.99, "relaxed_force_constant_N_per_m": 313, "ligand's_intrinsic_charge_e": -0.38}, {"ligand": "OH", "count": 1, "distances_Å": {"Ti–O": 1.843}, "bond_order": 0.91, "relaxed_force_constant_N_per_m": 315, "ligand's_intrinsic_charge_e": -0.42}], "angles_degrees": {"MeCp–Ti–O": [110, 117], "O–Ti–O": [102, 105]}, "centre's_charge_e": {"intrinsic": 1.48, "Bader": 2.21}, "dipole_moment_D": 1.9, "highest_filled_level_eV": -6.98, "orbital_gap_eV": 6.07, "zero_point_energy_kJ_per_mol": 398.5, "entropy_at_298_K_J_per_mol_K": 449, "strongest_harmonic_infrared_bands_[cm⁻¹,km/mol]": [[458, 161], [526, 263], [718, 157], [732, 121], [3968, 264]], "atoms_Å": "Ti 0.000 0.000 0.000; C -1.462 1.695 -0.803; C -0.622 2.328 0.137; C -1.042 2.956 1.417; C 0.694 2.244 -0.364; C 0.661 1.594 -1.618; C -0.675 1.252 -1.890; H -2.528 1.555 -0.691; H -1.259 4.017 1.265; H -0.259 2.869 2.169; H -1.935 2.476 1.815; H 1.578 2.598 0.145; H 1.512 1.357 -2.237; H -1.026 0.707 -2.752; O 1.655 -0.729 -0.113; H 2.527 -0.365 -0.250; O -0.330 0.155 1.806; H -0.225 -0.659 2.305; O -1.055 -1.365 -0.558; H -1.904 -1.398 -0.993"}}, {"species": "Ti(MeCp)(OH)2", "name": "dihydroxo(methylcyclopentadienyl)titanium", "formula": "C6H9O2Ti", "spin": "doublet", "⟨S²⟩_in_ωB97M-V": 0.752, "starts_relaxed": {"by the learned potential": 32, "by DFT, until clearly higher": 3}, "in_PBE0-D3(BJ)": {"bonds_to_the_centre": [{"ligand": "MeCp", "count": 1, "binds": "by 5 of its 5 possible donor atoms", "distances_Å": {"Ti–C": [2.346, 2.352, 2.365, 2.366, 2.369]}, "sum_of_those_bonds'_orders": 1.09, "ligand's_intrinsic_charge_e": -0.42}, {"ligand": "OH", "count": 2, "distances_Å": {"Ti–O": 1.82}, "bond_order": 0.96, "relaxed_force_constant_N_per_m": 322, "ligand's_intrinsic_charge_e": -0.43}], "angles_degrees": {"MeCp–Ti–O": [122, 124], "O–Ti–O": [114]}, "centre's_charge_e": {"intrinsic": 1.28, "Bader": 1.85}, "centre's_intrinsic_spin_population": 1.05, "dipole_moment_D": 2.16, "highest_filled_level_eV": -5.31, "orbital_gap_eV": 4.49, "zero_point_energy_kJ_per_mol": 362.3, "entropy_at_298_K_J_per_mol_K": 426, "strongest_harmonic_infrared_bands_[cm⁻¹,km/mol]": [[398, 123], [421, 226], [694, 111], [744, 166], [3977, 126]], "atoms_Å": "Ti 0.000 0.000 0.000; C -1.358 1.909 0.212; C -0.930 1.560 1.514; C -1.803 1.146 2.650; C 0.478 1.700 1.545; C 0.906 2.168 0.282; C -0.226 2.295 -0.541; H -2.379 1.896 -0.139; H -2.112 2.015 3.236; H -1.282 0.465 3.324; H -2.709 0.652 2.295; H 1.111 1.504 2.398; H 1.929 2.349 -0.011; H -0.228 2.594 -1.579; O -0.840 -1.383 0.834; H -1.433 -1.573 1.556; O 1.048 -0.505 -1.401; H 1.626 -0.159 -2.075"}}, {"species": "OH", "name": "hydroxyl radical", "formula": "HO", "smiles": "[OH]", "spin": "doublet", "⟨S²⟩_in_ωB97M-V": 0.753}], "run_times": ["search over shapes, conformers and spins, with the learned potential OrbMol-v2, 3 runs (2 to 20 atoms): 14 to 186 s each on 4 vCPUs (AMD EPYC, Intel Xeon).", "PBE0-D3(BJ) relaxations and vibrations, in the DFT code, 2 runs (18 to 20 atoms): 452 to 793 s each on 8 vCPUs (AMD EPYC).", "single points in four functionals, with PBE0's charges and bond orders, in the DFT code, 2 runs (18 to 20 atoms): 132 to 288 s each on 8 vCPUs (AMD EPYC).", "PBE0-D3(BJ) relaxations and vibrations, in the DFT code (2 atoms): 5 s on 4 vCPUs (AMD EPYC).", "single points in four functionals, with PBE0's charges and bond orders, in the DFT code (2 atoms): 8 s on 4 vCPUs (AMD EPYC).", "CCSD(T) in a triple-zeta basis, and MP2 in a quadruple-zeta one, in the DFT code (20 atoms): 614 s on 32 vCPUs (AMD EPYC).", "CCSD(T) in a triple-zeta basis, and MP2 in a quadruple-zeta one, in the DFT code (18 atoms): 51 s on one H200.", "CCSD(T) in a triple-zeta basis, and MP2 in a quadruple-zeta one, in the DFT code (2 atoms): 3 s on 4 vCPUs (AMD EPYC).", "PBE0-D3(BJ) single points of the two unrelaxed fragments, in the DFT code (18 atoms): 15 s on 8 vCPUs (AMD EPYC)."]}